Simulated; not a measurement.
{"formula": "LiCdTeI", "space_group": "R3m", "property": "effective masses", "method": {"name": "r²SCAN+rVV10 without spin–orbit coupling or phonons, as the bare bands' conductivity masses, averaged over each edge's carriers at 300 K", "program": "The DFT code and BoltzTraP2 26.3.1", "known_error": "In our tests against HSE06 with spin–orbit coupling, r²SCAN's mean masses were 8% off for the electrons of 12 semiconductors and 13% off for the holes of nine, which were mostly too light."}, "notes": ["A carrier's mass is the harmonic mean over directions.", "The distance to the next band is the least at one k-point, among the states within 0.1 eV of the edge.", "Spin–orbit coupling on its heavy atoms can change the masses markedly.", "Spin–orbit coupling splits a degenerate valence top, and can make the holes' density-of-states mass lighter.", "The remaining notes are on the crystal's structure and ground state.", "The gap in r²SCAN+rVV10 is typically 20 to 30% too narrow, by our tests.", "With spin–orbit coupling a gap in r²SCAN+rVV10 is usually too narrow, so it needn't be nearer the real one than the gap without."], "structure": {"cell": {"a": 4.589, "c": 22.259}, "sites": [["Li", "3a", 0, 0, 0], ["Cd", "3a", 0, 0, 0.4948], ["Te", "3a", 0, 0, 0.1233], ["I", "3a", 0, 0, 0.6276]], "relaxed_in": "r²SCAN+rVV10", "starting_structure": "a calculated one from the Alexandria database"}, "values": {"electron_mass_mₑ": 0.17, "electron_masses_by_direction_mₑ": {"in the ab plane": 0.14, "along c": 0.34}, "electron_density_of_states_mass_mₑ": 0.18, "effective_density_of_conduction_states_at_300_K_per_cm3": 1.9e+18, "conduction_bottom_at": "Γ", "distance_to_the_next_conduction_band_eV": 2.02, "hole_mass_mₑ": 0.65, "hole_masses_by_direction_mₑ": {"in the ab plane": 0.44, "along c": 11}, "hole_density_of_states_mass_mₑ": 1.8, "effective_density_of_valence_states_at_300_K_per_cm3": 6.1e+19, "valence_top_at": "Γ", "distance_to_the_next_valence_band_eV": 0.0}, "ground_state": {"method": "r²SCAN+rVV10", "program": "dft", "energy_above_hull_meV_per_atom": 52, "magnetic_order": "none"}, "notes_on_the_results": {"notes": ["Two bands meet at the valence top, to within 5 meV."]}, "run_times": {"this_property": ["r²SCAN+rVV10 single point with band energies, 4 runs (4 atoms, 64 k-points): from 12 s (bands at 58 k-points) to 33 s (bands at 245 k-points) on 4 vCPUs (Intel Xeon), summing to 81 s.", "r²SCAN+rVV10 single point with band energies, 2 runs (4 atoms, 64 k-points, bands at 320 k-points): 9 to 18 s each on 16 vCPUs (Intel Xeon).", "BoltzTraP2, band interpolation and Boltzmann transport (4 atoms, 3 bands, 539 irreducible k-points): 20 s on 4 vCPUs (AMD EPYC).", "Together these used 14 vCPU-minutes."]}}